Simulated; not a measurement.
{"formula": "Ru2SeS3", "space_group": "P2_1", "property": "core-level shift in X-ray photoemission", "of": {"line": "Ru 3d", "reference": "ruthenium, in space group 194"}, "method": {"name": "r²SCAN without spin–orbit coupling, with a core electron taken out of one atom in a supercell of 48 atoms, and the valence electrons relaxed (ΔSCF). Our own script subtracts the reference crystal's result", "program": "VASP 6.6.1, with our DFT code and pydefect 0.10.1 for a charged supercell's images", "known_error": "In our tests on 31 lines of mostly covalent crystals with a gap and no oxygen or halogen, it missed the measured shifts by 0.3 eV on average, usually too high, and by about 0.9 in diamond, AlN and ZnS, while in ionic oxides most shifts were about 1 eV too high."}, "notes": ["The hole leaves the supercell charged. The screening part includes a correction of +0.15 eV for its periodic images, with the electrons' permittivity of 14.8 to 15.2 that our DFT code gives in r²SCAN.", "Counted from the valence band's top, as the known error's measurements of such crystals are too, a shift tells as much of that top as of the atom's charge. Counted from the Fermi level, as most spectra are, the line would lie higher by up to that top's real distance from the conduction band. The top is r²SCAN's, whose error differs between kinds of state, so a small shift between two crystals with unlike tops may be the functional's.", "The sites of Ru are numbered as the structure lists them, and a value without a site is the mean over its atoms.", "A positive shift is a higher binding energy than the reference's. The initial-state part is from the level's depth in the ground state, and the screening part is positive where the hole is screened less well than in the reference. Satellites, vibrations and surfaces are left out.", "The level's depth is from the crystal's own cell, and the screening part from two runs of the supercell with the same settings, with the hole and without. There the hole's atom is a species of its own, and the others may have softer PAW files.", "The reference was calculated at its measured structure."], "structure": {"cell": {"a": 5.72, "b": 5.721, "c": 5.724, "beta": 90.69}, "sites": [["Ru", "2a", -0.0001, 0, 0.2594], ["Ru", "2a", 0.4925, 0.5082, 0.2515], ["Se", "2a", 0.1172, 0.8889, 0.8667], ["S", "2a", 0.1155, 0.6205, 0.3681], ["S", "2a", 0.3869, 0.1188, 0.3642], ["S", "2a", 0.3878, 0.3928, 0.8591]], "relaxed_in": "r²SCAN", "starting_structure": "a calculated one from the Materials Project"}, "values": {"binding_energy_from_the_valence_band_top_eV": 279.29, "binding_energy_shift_eV": -0.71, "initial_state_part_eV": -1.36, "screening_part_eV": 0.66, "binding_energy_from_the_valence_band_top_by_site_eV": {"Ru1": 279.27, "Ru2": 279.31}, "binding_energy_shift_by_site_eV": {"Ru1": -0.73, "Ru2": -0.69}, "initial_state_part_by_site_eV": {"Ru1": -1.4, "Ru2": -1.33}, "screening_part_by_site_eV": {"Ru1": 0.67, "Ru2": 0.65}, "counted_from": "the valence band's top", "reference_counted_from": "the Fermi level"}, "ground_state": {"method": "r²SCAN", "program": "our DFT code", "energy_above_hull_meV_per_atom": 25, "magnetic_order": "none"}, "notes_on_the_results": {"notes": ["The remaining notes are on the crystal's structure and ground state.", "At its size, the gap in r²SCAN is typically 20 to 40% too narrow, by our tests, and can be under half the real one."]}, "run_times": {"this_property": ["Our DFT code, r²SCAN DFPT permittivity and Born charges with their ground state (12 atoms, 180 k-points, further k-points of its own for the field's response): 41 s on 16 vCPUs (AMD EPYC).", "pydefect, image-charge correction: 2 s on 4 vCPUs (AMD EPYC).", "Its runs, timed or not, include those on its reference."]}}